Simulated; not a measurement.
{"formula": "In15Bi", "space_group": "P-6m2", "property": "optical response and colour of a metal", "method": {"name": "r²SCAN", "program": "dft", "known_error": "In our tests on 21 metals, its reflectance near 633 nm missed the measured one by 4 percentage points in the median, but by 19 to 28 in copper, TiN and AuAl₂, and in an earlier test by 38 in VN."}, "notes": ["The spectrum is that of independent particles, without local fields or spin–orbit coupling. The free electrons' damping isn't calculated, but taken as 0.1 eV. The transitions between bands are smeared by 0.1 eV, and their lifetimes, which would smooth peaks and dips, are left out.", "A reflectance is a flat surface's at normal incidence, and the colour is that of its mirror reflection in daylight. They and ε are means over polarisations. The film is free-standing and has that mean ε, and the sunlight is AM1.5G. The sphere is far smaller than the wavelength, and a value for a range is a mean over photon energy.", "The lowest plasmon is taken as the first energy at which ε₁ rises through zero with an ε₂ under 2, or under 5 if that zero is sharp. The strongest peak of energy loss can lie far higher. Over 8 eV ε₁ often grazes zero, so the plasmon can be many eV wide, and another zero could have counted. Its energy hasn't been tested against measurement."], "values": {"unscreened_plasma_energy_of_free_electrons_eV": 7.04, "least_unscreened_plasma_energy_over_polarisations_eV": 6.88, "polarisation_of_plasmon_and_onset": "none, as they are those of the mean ε", "lowest_plasmon_eV": 11.06, "interband_onset_eV": null, "reflectance_percent": {"450 nm": 91, "550 nm": 91, "633 nm": 91, "650 nm": 91}, "permittivity_at_633_nm": {"ε1": -44, "ε2": 15}, "interband_ε2": {"0.5 eV": 231, "0.75 eV": 100, "1 eV": 71, "1.25 eV": 52, "1.5 eV": 33, "2 eV": 14, "3 eV": 4.1, "5 eV": 1.1}, "plasmonic_quality_−ε1/ε2_at_633_nm": 2.9, "colour_CIELAB": {"L*": 96, "a*": 0, "b*": 0, "C*": 0}, "sunlight_absorbed_by_an_opaque_piece_percent": 9, "daylight_through_a_10_nm_film_percent": 14, "width_of_hyperbolic_range_eV": 0.0, "absorption_of_a_small_sphere_in_water_um2_per_um3": {"400 to 700 nm": 3.4, "700 to 1350 nm": 0.91}, "mean_interband_ε2_from_800_to_2500_nm": 83}, "structure": {"cell": {"a": 6.704, "c": 11.076}, "sites": [["In", "1a", 0, 0, 0], ["In", "2h", "1/3", "2/3", 0.2489], ["In", "3j", 0.4989, 0.5011, 0], ["In", "3k", 0.4999, 0.5001, 0.5], ["In", "6n", 0.8324, 0.1676, 0.2466], ["Bi", "1b", 0, 0, 0.5]], "relaxed_in": "r²SCAN", "starting_structure": "a calculated one, made by putting other elements into a structure from the Materials Project or the Crystallography Open Database and relaxing it with the learned potential PET-OMat"}, "ground_state": {"method": "r²SCAN", "program": "dft", "energy_above_hull_meV_per_atom": 55, "magnetic_order": "none"}, "notes_on_the_results": {"notes": ["The free electrons' plasma energy is 7.04 eV (6.9 across c and 7.4 along c). With the transitions between bands, the lowest plasmon lies at 11.06 eV, where the mean ε₁ rises through zero and ε₂, with the free electrons' part, is 0.10.", "The mean ε₂ of the transitions between bands is already over 1 at 0.3 eV, the lowest energy that is looked at, so no onset is given. A clear window, in which it stays under 1 just above the plasmon, is looked for only where the plasmon lies under 5 eV.", "The absorption of a small sphere of it in water has no strong, clear peak between 0.5 and 5 eV, but rises to 87 μm² per μm³ by 5 eV. The sphere's plasmon needs ε₁ near −3.5 and a small ε₂."]}, "run_times": {"this_property": ["r²SCAN single point with independent-particle optics (16 atoms, 196 k-points, 228 bands, k·p interpolation between the k-points): 3.7 min on 4 vCPUs (AMD EPYC)."]}}